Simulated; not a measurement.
{"material": "amorphous SiO₂/largely crystalline HfO₂ with an oxide layer of 75% Ca and 25% Sr", "family": "dipole layers between amorphous silica and largely crystalline hafnia", "design": {"dopant": "Sr", "codopant": "Ca", "share": 75}, "added_cations_1e14_per_cm2": {"Ca": 5.44, "Sr": 1.81}, "method": "Learned potentials made this structure. NEP89 quenched the two films, and PET-MAD relaxed them, and then, with every mass set to 25 u, melted the middle of the stack at 5000 K, held it at 3200 K for 4.5 ps, cooled it to 1400 K in 9 ps and then to 100 K, and relaxed it. r²SCAN at 500 eV (PAW, Γ point, dipole correction) then relaxed it for up to 12 steps, towards 0.12 eV/Å. Atoms tagged 0 stayed where the potentials put them, and those tagged 2 moved as one body. The undoped stacks' and crystalline oxides' values were calculated beforehand in the DFT code, with the same PAW files. A threshold shift is the vacuum step of a blank, which is the same stack with a layer of HfO₂, less this stack's.", "check_against_measurements": "This method missed its check: for six elements, differences between mean shifts were 0.32 V off, where 0.25 was allowed and predicting no change gives 0.44. That supports a large change's direction, and not its size. The other quantities are unchecked. No measured shift was compared for Ca. Measured with Sr alone, in other stacks: the most negative of five caps of unknown dose (Kirsch et al., Applied Physics Letters, 2008), whose shifts were 0.25 to 0.6 V in size (Sivasubramani et al., VLSI Symposium 2007).", "limits": "There is no silicon channel, gate metal or fixed charge, and the layer was put at the interface by hand. The potentials have no explicit long-range electrostatics. PET-MAD's energies favour large dipoles more than r²SCAN's do, so it probably exaggerates differences between layers. The slab's free faces can set its gap. The melt's height is fixed by an assumed volume for each oxide, which the added thickness mostly repeats.", "note": "This is one small glass. Its step scatters from glass to glass by 0.6 to 1.2 V, depending on the layer, so only the mean of many is a prediction. A state's shares are as the DFT code divides it among the atoms, and another division would give other shares.", "zero_of_the_shifts": "The blank only adds HfO₂ to HfO₂, which should shift nothing, yet its vacuum step lies 0.26 ± 0.05 V from that of the stack with no layer, for an unknown cause. So the zero of these shifts is unsure by about that much, and those from the blank were mostly more negative than the measured ones.", "threshold_shift_of_all_cells_V": {"mean": -0.994, "standard_error": 0.088, "cells": 128, "mean_from_the_stack_with_no_layer": -0.729}, "r2SCAN": {"vacuum_step_hafnia_less_silica_eV": -0.926, "slab_gap_eV": 4.393, "highest_filled_state_shares": {"Si": 0.0, "O": 0.95, "Hf": 0.04, "Ca": 0.01, "Sr": 0.0}, "lowest_empty_state_shares": {"Si": 0.0, "O": 0.4, "Hf": 0.59, "Ca": 0.0, "Sr": 0.0}, "threshold_shift_V": -0.94, "largest_force_left_eV_per_angstrom": 0.217, "dopants": {"Ca": {"effective_coordination_number": 5.28, "oxygen_bond_angstrom": 2.372, "share_of_its_oxygens_on_Si": 0.42, "share_of_its_oxygens_on_Hf": 0.71}, "Sr": {"effective_coordination_number": 4.88, "oxygen_bond_angstrom": 2.519, "share_of_its_oxygens_on_Si": 0.56, "share_of_its_oxygens_on_Hf": 0.44}}, "Si_O_Si_bridges": 43, "oxygens_on_one_Si": 11, "O_O_bonds": 0}, "structure_from_the_learned_potentials": {"cell_angstrom": [10.5, 10.5, 29.0], "elements": "Si O O O O Si O Si O O O O O O O O Si O O O O Si Si O Si Si Si Si O O O O O O O O O Si O O O Si Si O O O Si O Si Si Si Si O O Si O O O O O O O Si Si O O Si Si O Si O O O O O O O Hf O O O O O O Hf Hf Hf Hf Hf Hf Hf O O Hf Hf Hf Hf Hf Hf Hf Hf Hf Hf O O O O O Hf O O O Hf O O Hf O O O O O O O O O O O O O Hf O O Hf O O O O O Hf O O O O O O O Ca O O O Ca Sr Sr O Ca Ca O Ca O Ca", "tags": "0000011001100101111111111000100010000001101111100111010010010100111111102211121211121211122221211111122122122111212211122212221222112222111221121111111111111111", "positions_angstrom": [[9.438, 1.567, 7.548], [3.667, 6.087, 7.707], [10.252, 8.343, 5.927], [7.912, 2.169, 7.7], [0.241, 3.894, 8.829], [0.124, 8.66, 12.134], [5.843, 9.034, 11.243], [0.986, 3.529, 7.455], [6.335, 0.138, 7.462], [6.082, 6.719, 12.461], [4.047, 9.34, 13.093], [3.45, 8.221, 9.23], [4.907, 9.695, 5.57], [1.701, 2.456, 10.666], [9.073, 8.654, 8.426], [2.497, 4.697, 12.08], [1.375, 5.828, 12.642], [5.141, 0.947, 11.703], [0.358, 5.454, 11.264], [7.863, 8.879, 17.249], [2.704, 6.981, 12.952], [6.202, 7.455, 11.046], [5.426, 10.009, 12.468], [10.27, 8.377, 10.599], [10.047, 4.876, 9.969], [6.342, 1.71, 7.817], [2.511, 9.424, 8.64], [1.383, 8.343, 6.13], [0.228, 7.237, 12.913], [2.467, 2.821, 7.578], [5.47, 8.047, 7.51], [5.261, 2.635, 7.001], [6.555, 3.114, 11.638], [9.355, 0.16, 6.767], [1.267, 4.969, 6.781], [10.402, 2.577, 6.692], [9.43, 6.233, 9.167], [3.481, 10.419, 5.982], [10.253, 1.352, 8.941], [1.868, 10.448, 9.691], [5.438, 6.741, 9.781], [2.72, 5.62, 6.46], [7.368, 7.392, 16.725], [8.892, 3.901, 10.652], [6.012, 1.816, 9.375], [6.319, 10.383, 13.734], [2.829, 3.182, 11.637], [7.583, 8.795, 6.182], [6.082, 9.27, 6.647], [5.456, 2.252, 10.776], [2.629, 8.577, 13.257], [9.113, 7.705, 9.703], [2.229, 6.995, 5.697], [0.068, 0.693, 11.409], [9.071, 9.065, 6.838], [2.196, 9.582, 5.412], [0.035, 1.117, 14.12], [1.453, 8.596, 7.736], [3.56, 4.339, 5.794], [7.819, 7.529, 10.68], [3.37, 10.364, 7.622], [9.455, 9.558, 12.89], [4.518, 7.212, 8.519], [3.714, 2.834, 6.481], [8.524, 1.742, 12.444], [1.015, 5.211, 14.17], [9.747, 0.723, 12.789], [8.168, 3.286, 11.982], [1.606, 9.307, 12.237], [0.874, 1.165, 10.118], [4.165, 3.193, 10.67], [3.457, 1.497, 5.551], [0.237, 9.739, 21.562], [3.741, 1.966, 21.77], [4.071, 5.259, 17.727], [1.994, 3.299, 19.902], [6.522, 0.532, 18.514], [7.24, 0.493, 23.151], [8.222, 1.534, 16.479], [7.236, 9.739, 21.564], [9.28, 5.719, 19.172], [5.344, 5.839, 19.79], [10.38, 1.625, 18.227], [5.488, 6.9, 23.582], [7.208, 4.894, 19.465], [3.739, 0.492, 23.149], [0.384, 10.306, 19.51], [7.464, 9.384, 19.316], [4.792, 3.396, 16.587], [1.988, 8.33, 22.046], [8.989, 3.084, 22.066], [8.986, 4.458, 23.535], [1.989, 1.643, 23.586], [1.778, 5.238, 16.004], [5.488, 8.33, 22.046], [1.891, 2.135, 17.792], [2.093, 8.457, 16.64], [0.214, 4.274, 19.404], [4.946, 7.107, 18.216], [3.895, 4.262, 19.53], [8.126, 1.864, 18.436], [7.237, 5.75, 23.161], [3.738, 5.75, 23.16], [5.624, 8.557, 19.712], [8.987, 6.899, 23.581], [5.487, 9.704, 23.513], [9.145, 8.35, 19.903], [1.986, 4.458, 23.535], [5.489, 3.082, 22.067], [2.11, 9.089, 14.725], [0.738, 3.996, 17.415], [0.389, 9.19, 17.77], [0.238, 5.749, 23.159], [3.873, 2.572, 18.287], [3.736, 4.49, 21.581], [0.239, 0.493, 23.149], [8.832, 0.36, 19.635], [0.86, 6.841, 17.046], [1.554, 8.521, 19.935], [0.237, 4.491, 21.58], [5.488, 4.458, 23.535], [7.238, 4.492, 21.58], [1.483, 5.816, 19.482], [0.238, 1.968, 21.771], [8.991, 9.702, 23.514], [1.987, 6.899, 23.58], [5.611, 3.348, 20.025], [3.738, 7.214, 21.764], [0.237, 7.213, 21.763], [8.988, 8.329, 22.046], [3.639, 8.652, 17.842], [8.809, 3.302, 19.865], [1.99, 3.082, 22.066], [8.989, 1.642, 23.588], [7.238, 7.213, 21.763], [7.24, 1.968, 21.772], [1.87, 0.652, 16.513], [2.093, 0.721, 19.291], [0.237, 7.276, 18.998], [5.491, 1.642, 23.588], [1.989, 9.705, 23.514], [2.855, 3.485, 15.973], [3.034, 6.779, 15.77], [3.733, 9.738, 21.561], [5.019, 1.665, 15.733], [5.788, 7.618, 16.285], [4.193, 0.022, 19.378], [7.011, 3.675, 17.839], [7.031, 6.591, 18.137], [8.302, 4.222, 13.263], [4.836, 6.361, 14.352], [8.239, 4.052, 15.669], [8.404, 6.609, 13.232], [8.208, 6.58, 15.651], [2.328, 1.047, 14.409], [10.09, 0.312, 16.222], [3.237, 2.382, 12.97], [6.45, 0.008, 16.036], [5.694, 4.341, 15.068], [5.462, 2.399, 13.684]]}, "structure_after_r2SCAN": {"cell_angstrom": [10.5, 10.5, 29.0], "elements": "Si O O O O Si O Si O O O O O O O O Si O O O O Si Si O Si Si Si Si O O O O O O O O O Si O O O Si Si O O O Si O Si Si Si Si O O Si O O O O O O O Si Si O O Si Si O Si O O O O O O O Hf O O O O O O Hf Hf Hf Hf Hf Hf Hf O O Hf Hf Hf Hf Hf Hf Hf Hf Hf Hf O O O O O Hf O O O Hf O O Hf O O O O O O O O O O O O O Hf O O Hf O O O O O Hf O O O O O O O Ca O O O Ca Sr Sr O Ca Ca O Ca O Ca", "tags": "0000011001100101111111111000100010000001101111100111010010010100111111102211121211121211122221211111122122122111212211122212221222112222111221121111111111111111", "positions_angstrom": [[9.438, 1.567, 7.548], [3.667, 6.087, 7.707], [10.252, 8.343, 5.927], [7.912, 2.169, 7.7], [0.241, 3.894, 8.829], [-0.008, 8.582, 12.161], [5.858, 8.935, 11.065], [0.986, 3.529, 7.455], [6.335, 0.138, 7.462], [6.0, 6.583, 12.362], [3.964, 9.154, 12.771], [3.45, 8.221, 9.23], [4.907, 9.695, 5.57], [1.542, 2.447, 10.675], [9.073, 8.654, 8.426], [2.476, 4.599, 12.103], [1.281, 5.714, 12.595], [5.052, 0.832, 11.539], [0.318, 5.378, 11.233], [7.075, 8.41, 17.006], [2.561, 6.88, 12.832], [6.191, 7.351, 10.977], [5.332, 9.877, 12.261], [10.238, 8.35, 10.599], [9.981, 4.846, 9.942], [6.342, 1.71, 7.817], [2.511, 9.424, 8.64], [1.383, 8.343, 6.13], [0.082, 7.158, 12.922], [2.467, 2.821, 7.578], [5.47, 8.047, 7.51], [5.261, 2.635, 7.001], [6.358, 3.115, 11.599], [9.355, 0.16, 6.767], [1.267, 4.969, 6.781], [10.402, 2.577, 6.692], [9.43, 6.233, 9.167], [3.481, 10.419, 5.982], [10.253, 1.352, 8.941], [1.866, 10.432, 9.706], [5.438, 6.638, 9.716], [2.72, 5.62, 6.46], [6.573, 6.978, 16.402], [8.765, 3.935, 10.636], [6.006, 1.828, 9.355], [6.171, 10.224, 13.571], [2.733, 3.077, 11.613], [7.583, 8.795, 6.182], [6.082, 9.27, 6.647], [5.325, 2.207, 10.712], [2.571, 8.48, 13.154], [9.094, 7.692, 9.696], [2.229, 6.995, 5.697], [0.001, 0.591, 11.393], [9.071, 9.065, 6.838], [2.196, 9.582, 5.412], [-0.403, 1.141, 14.034], [1.453, 8.596, 7.736], [3.56, 4.339, 5.794], [7.813, 7.427, 10.669], [3.37, 10.364, 7.622], [9.281, 9.48, 12.846], [4.518, 7.212, 8.519], [3.714, 2.834, 6.481], [8.276, 1.563, 12.076], [0.865, 5.052, 14.053], [9.501, 0.648, 12.647], [7.988, 3.176, 11.883], [1.452, 9.266, 12.297], [0.822, 1.108, 10.131], [4.003, 3.086, 10.562], [3.457, 1.497, 5.551], [-0.662, 9.242, 21.187], [2.842, 1.468, 21.396], [3.062, 4.638, 17.315], [1.094, 2.836, 19.5], [5.648, 0.062, 18.167], [6.341, -0.005, 22.776], [7.358, 1.115, 16.146], [6.337, 9.241, 21.189], [8.364, 5.22, 18.591], [4.37, 5.345, 19.263], [9.517, 1.256, 17.854], [4.589, 6.402, 23.207], [6.258, 4.432, 19.086], [2.84, -0.006, 22.775], [-0.501, 9.855, 19.164], [6.567, 8.918, 19.009], [4.068, 2.847, 16.318], [1.089, 7.833, 21.672], [8.09, 2.586, 21.692], [8.088, 3.96, 23.161], [1.091, 1.145, 23.211], [1.308, 4.892, 15.988], [4.59, 7.832, 21.672], [1.053, 1.678, 17.456], [1.395, 8.318, 16.42], [-0.697, 3.813, 19.014], [3.972, 6.65, 17.632], [3.01, 3.737, 19.177], [7.241, 1.38, 18.104], [6.339, 5.252, 22.786], [2.839, 5.252, 22.786], [4.791, 8.038, 19.364], [8.089, 6.401, 23.207], [4.588, 9.206, 23.139], [8.234, 7.835, 19.539], [1.087, 3.96, 23.16], [4.59, 2.584, 21.692], [2.226, 8.893, 14.663], [-0.083, 3.611, 17.03], [-0.522, 8.816, 17.397], [-0.661, 5.251, 22.785], [3.059, 2.003, 17.999], [2.837, 3.992, 21.207], [-0.66, -0.005, 22.775], [7.971, -0.093, 19.3], [0.167, 6.542, 16.625], [0.617, 8.038, 19.525], [-0.662, 3.993, 21.205], [4.589, 3.96, 23.16], [6.34, 3.994, 21.206], [0.529, 5.373, 19.058], [-0.66, 1.47, 21.396], [8.092, 9.205, 23.14], [1.088, 6.401, 23.205], [4.743, 2.872, 19.674], [2.84, 6.716, 21.39], [-0.662, 6.715, 21.388], [8.09, 7.831, 21.672], [2.879, 8.402, 17.654], [7.903, 2.851, 19.498], [1.091, 2.584, 21.692], [8.09, 1.144, 23.214], [6.339, 6.715, 21.389], [6.341, 1.47, 21.397], [1.094, 0.072, 16.27], [1.202, 0.272, 18.984], [-0.675, 6.847, 18.508], [4.592, 1.145, 23.214], [1.09, 9.207, 23.14], [2.048, 2.853, 15.747], [2.585, 6.526, 15.922], [2.835, 9.24, 21.187], [4.235, 1.159, 15.386], [5.07, 7.333, 15.826], [3.352, -0.336, 19.095], [6.069, 3.165, 17.507], [6.051, 6.038, 17.646], [8.149, 3.922, 13.288], [4.438, 5.885, 13.931], [7.827, 3.78, 15.699], [8.317, 6.296, 13.138], [7.522, 6.22, 15.381], [1.975, 0.957, 14.327], [9.259, -0.035, 15.824], [3.135, 2.178, 12.867], [5.585, -0.569, 15.785], [5.041, 3.897, 14.914], [5.368, 2.009, 13.627]]}, "run_times": ["melt and quench of 2 cells with the learned potential PET-MAD, 64 runs (160 atoms): 1,913 to 5,039 s each on 4 vCPUs (AMD EPYC, Intel Xeon).", "r²SCAN relaxation, 128 runs (160 atoms): 140 to 830 s each on 16 vCPUs (AMD EPYC, Intel Xeon).", "HSE06 single point, 4 runs (160 atoms): 437 to 638 s each on 16 vCPUs (AMD EPYC)."]}